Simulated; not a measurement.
{"subject": "InN with Ge on 6.25% of the In sites (2.0×10²¹ cm⁻³)", "series": ["Dopants on 6.25% of the In sites of InN (2.0×10²¹ cm⁻³)", "Ge on In in InN"], "host": {"name": "InN", "space_group": "P6_3mc", "conventional_vectors_ang": {"a": [1.774, 3.072, 0.0], "b": [1.774, -3.072, 0.0], "c": [0.0, 0.0, -5.722]}, "about": "Its lattice was relaxed beforehand in our DFT code, with r²SCAN.", "conduction_edge_at": "Γ", "valence_edge_at": "Γ"}, "cell": {"about": "One neutral dopant in a periodic cell with the undoped lattice, so the dopants form an ordered array, all of them substitutional, with no pairs, clusters or compensating defects. It doesn't show whether so much can be dissolved, or how much of it would be active in a real sample. In particular, one neutral dopant can't form a negative DX centre by taking another's electron.", "formula": "In15N16Ge", "nearest_dopants_apart_ang": 7.1, "vectors_ang": [[3.547, -6.144, 0.0], [-3.547, -6.144, 0.0], [0.0, 0.0, -11.444]]}, "structure": {"method": "r²SCAN in VASP 6.6.1 (our patched build), on a k-mesh of 4×4×4, shifted off Γ, with our own optimiser. PBEsol first relaxed 6 starts with no symmetry in a cell of 72 atoms: the dopant on its site, with its neighbours moved out or in, with a bond broken in either of two ways, and shaken. r²SCAN then relaxed the lowest few there, each with the symmetry that it nearly had, and the best once more with no symmetry and a bond stretched. The lowest, and up to three others that might be lower at this concentration, were then relaxed in this cell. A form with less symmetry is taken only if it's lower by about 0.03 eV. In r²SCAN, a dopant whose valence differs from the replaced atom's began with a moment, and unless one is given lost it, or was lower without it. A hybrid's own relaxation, which wasn't run, might trap a carrier that this leaves free.", "site": "In site, beside 4 N", "point_group": "3m", "keeps_the_site's_symmetry": true, "dopant's_move_ang": 0.02, "bonds_ang": ["N 1.919", "N 1.948", "N 1.948", "N 1.948"], "the_replaced_atom's_bonds_ang": ["N 2.161", "N 2.161", "N 2.161", "N 2.171"], "atoms_near_the_dopant_ang": ["Ge 0.000 0.000 0.000", "N 0.000 0.000 1.919", "N 0.000 1.846 -0.622", "N -1.599 -0.923 -0.622", "N 1.599 -0.923 -0.622", "In 0.000 2.043 2.800", "In -1.769 -1.021 2.800", "In 1.769 -1.021 2.800", "In 0.000 2.020 -2.851", "In -1.749 -1.010 -2.851", "In 1.749 -1.010 -2.851"]}, "lattice_strain": {"method": "r²SCAN in VASP 6.6.1 (our patched build): the doped cell's stress, less the undoped cell's and corrected for the plane waves' cutoff and the forces left on its atoms, over the host's stiffness. This is the strain that would free the cell, to first order, averaged over the dopant's orientations. It includes the free carriers' own effect. The bands below are at the undoped lattice, and the gap's further change is the undoped host's under this strain, in r²SCAN.", "known_error": "Against measured lattices, for 17 dopants in Si, Ge, diamond, GaAs, GaSb and two oxides, the median error in the strain over the dopants' density was 0.25 Å³, or 9%, with every sign right, which passed our check. In those oxides, Nb's in SrTiO₃ was 1% too large, and Sn's in In₂O₃ 37% too small. It has no layered host.", "mean_linear_strain_percent": -0.476, "by_axis_percent": {"across c": -0.549, "along c": -0.332}, "linear_strain_over_the_dopants'_density_ang3": -2.38}, "bands": {"method": "Each method is a self-consistent run in VASP 6.6.1 (our patched build) on the structure above, with a Gaussian smearing of 0.08 eV and no spin–orbit coupling. Our own script unfolds its orbitals by projecting them on the host's Bloch states. A doped cell's band edge is where most of the weight of the host's edge state has gone, so the dopant's own states may lie in the gap beyond it. Where the dopant splits degenerate states, an edge or valley is the mean of those that fold onto one k-point of the cell. Changes are from the same cell with no dopant, and an edge's own shift is against the mean potential at the cores of the host's atoms beyond the dopant's neighbours. A share on an atom is that of the weight within all the atoms' spheres. Carriers count as free where over half of their orbital (or 35%, if that gives a whole number of them) lies on the host's few states nearest the edge, or nearly all on its nearest dozen, and the edge itself holds some. Two filled orbitals that share one such state evenly count as one. The plane waves reach 430 eV, with the PAW files Ge_d_GW, In_d_GW and N_GW. The undoped host's Fermi surface for that many carriers comes from fine k-meshes of its primitive cell, in the same method, at 0 K, and gives the rigid bands' values. The unfolded band's shift and slope at one pair of k-points then give the values with the dopant, and those with the same carriers in a uniform background in its place. Those points lie away from the array's Bragg planes, on HSE06's surface for the nearest of 0.5, 1, 2 or 3 carriers in the cell. An ordered array also slows an orbital just by mixing in the host's states that it folds nearby, as a random alloy wouldn't. So the slope is divided by that which the same mixture of up to 14 of the nearest would have in the rigid bands. The Fermi level and the edges keep the array's repulsion between those states, except among nearly level ones, whose mean is taken. The optical mass is ne²/ε₀ωp², with ωp unscreened, so a measured plasma edge lies lower by about √ε∞. It has no enhancement by phonons. None of these functionals has the carriers' dynamical screening, which narrows a real doped crystal's gap, and only the hybrid has part of their exchange. The absorption edge is the lowest vertical transition that the carriers don't block, whether or not it's allowed, with no excitons or band tails. The band that holds no carriers is taken to shift as its edge does. The array folds host states near the conduction edge onto each other, and the dopant's self-consistent potential mixes them. The scattering potential is the root-mean-square matrix element between those that first become nearly level, about 1.44 eV from the edge and 0.55 Å⁻¹ apart, times the cell's volume. Where a second band is nearly level at the same wavevector, the mean includes the element with it too, which may be zero by symmetry. In the Born approximation the rate of scattering between them goes as its square. It isn't a mobility, and says nothing of scattering between other states. It's left out where the dopant mixes them strongly with further levels.", "known_error": "The masses missed our check against measured plasma energies: for 10 pairs of host and dopant, HSE06's median error was 32%, and the meta-GGAs' 19 to 34%. In HSE06, Mo in In₂O₃ got no mass, and counts as a miss. P in Ge was within 1%, Sn in In₂O₃ about 10% too light, C in GaAs 45% too heavy, and Nb in SrTiO₃ 65% too light. Two labs' masses for Al in ZnO themselves differ by a factor of 1.8. The rise of the absorption edge, or of the Fermi level over the valence edge, missed our check: for 10 donors in oxides and GaN, HSE06's was always above the measured one, by a median of 0.24 eV, or 82%, and the meta-GGAs' by 0.23 to 0.29 eV. It had the right order in 39 of the 41 pairs of one lab's samples that differ by over 0.05 eV. The gap's narrowing by carriers missed our check: for Si in β-Ga₂O₃ and Zn in GaAs, HSE06 gave only about 12% of that inferred from measurements, and the meta-GGAs about 5%. In our tests on F in ZnO and Al in Si, a cutoff of 620 eV with finer grids moved the meta-GGAs' change of gap, Fermi level and mass by at most 1%. For Al in 54 atoms of Si, a finer k-mesh moved HSE06's by 3%, 1% and under 1%. The array's shape matters. For 147 dopants in two shapes of cell, scaled to one concentration, r²SCAN's change of gap differed by a median of 0.012 eV (28% of it), and for one in ten by over 0.04 eV, or more than its own size. Between two shapes of cell, for 120 donors and acceptors in r²SCAN, the dopant's effect on the Fermi level differed by a median of 0.006 eV (2% of its depth), and for one in ten by over 0.04 eV (9%). Its effect on the mass differed by under 4% of the mass for nine in ten.", "HSE06, a screened hybrid": {"k_mesh": "3×3×3, through Γ", "spin": "It was run without spin.", "outcome": "Each dopant gives 1 free electron to the host's conduction band, or 2.0×10²¹ cm⁻³.", "undoped_gap_eV": 0.668, "gap_change_eV": -0.294, "conduction_edge": {"shift_eV": -0.347, "weight_kept_percent": 95, "on_the_dopant_percent": 4.7}, "valence_edge": {"shift_eV": -0.053, "weight_kept_percent": 85, "on_the_dopant_percent": 0.2, "split_between": [{"shift_eV": -0.622, "weight_percent": 7}, {"shift_eV": -0.053, "weight_percent": 85}]}, "free_electrons": {"with_the_dopant": {"fermi_level_above_the_conduction_edge_eV": 2.166, "fermi_level_above_the_valence_edge_eV": 2.54, "absorption_edge's_rise_eV": 2.156, "optical_mass_in_electron_masses": 0.515, "unscreened_plasma_energy_eV": 2.32}, "undoped_in_a_uniform_background": {"gap_change_eV": -0.182, "fermi_level_above_the_conduction_edge_eV": 2.175, "absorption_edge's_rise_eV": 2.277, "optical_mass_in_electron_masses": 0.513, "unscreened_plasma_energy_eV": 2.32}, "undoped_with_rigid_bands": {"fermi_level_above_the_conduction_edge_eV": 2.099, "absorption_edge's_rise_eV": 2.382, "optical_mass_in_electron_masses": 0.522, "optical_mass_by_axis": {"across c": 0.536, "along c": 0.496}, "unscreened_plasma_energy_eV": 2.3, "states_at_the_fermi_level_per_eV_cm3": 2.7e+21}}, "band_at_the_fermi_surface": {"slope_over_the_undoped_band's": 1.01, "with_only_the_seven_nearest_put_down_to_the_array": 1.01, "with_the_array's_own_slowing": 0.99, "weight_kept_percent": 91, "on_the_dopant_percent": 3.9, "mostly_in_its_shell": "s", "on_the_replaced_atom_when_undoped_percent": 2.5}, "scattering_potential_for_electrons_eV_ang3": 60.0}, "r²SCAN, a meta-GGA": {"k_mesh": "6×6×6, shifted off Γ", "spin": "It was run without spin.", "outcome": "Each dopant gives 1 free electron to the host's conduction band, or 2.0×10²¹ cm⁻³.", "undoped_gap_eV": 0.069, "conduction_edge": {"note": "It isn't well defined, since this method nearly closes the host's gap, so that it mixes with a valence state of the same symmetry."}, "valence_edge": {"shift_eV": -0.042, "weight_kept_percent": 84, "on_the_dopant_percent": 0.2, "split_between": [{"shift_eV": -0.578, "weight_percent": 7}, {"shift_eV": -0.042, "weight_percent": 84}]}, "free_electrons": {"with_the_dopant": {"fermi_level_above_the_valence_edge_eV": 1.979, "absorption_edge's_rise_eV": 2.176, "optical_mass_in_electron_masses": 0.58, "unscreened_plasma_energy_eV": 2.18}, "undoped_in_a_uniform_background": {"fermi_level_above_the_conduction_edge_eV": 2.067, "absorption_edge's_rise_eV": 2.298, "optical_mass_in_electron_masses": 0.577, "unscreened_plasma_energy_eV": 2.19}, "undoped_with_rigid_bands": {"fermi_level_above_the_conduction_edge_eV": 2.065, "absorption_edge's_rise_eV": 2.33, "optical_mass_in_electron_masses": 0.575, "optical_mass_by_axis": {"across c": 0.59, "along c": 0.549}, "unscreened_plasma_energy_eV": 2.19, "states_at_the_fermi_level_per_eV_cm3": 3e+21}, "rigid_bands'_change_with_spin_orbit_coupling": {"fermi_level's_depth_eV": -0.002, "optical_mass_percent": 0}}, "band_at_the_fermi_surface": {"slope_over_the_undoped_band's": 0.99, "with_only_the_seven_nearest_put_down_to_the_array": 0.99, "with_the_array's_own_slowing": 0.97, "weight_kept_percent": 91, "on_the_dopant_percent": 3.6, "mostly_in_its_shell": "s", "on_the_replaced_atom_when_undoped_percent": 2.5}}, "TASK, a meta-GGA made for band gaps": {"k_mesh": "6×6×6, shifted off Γ", "spin": "It was run without spin.", "outcome": "Each dopant gives 1 free electron to the host's conduction band, or 2.0×10²¹ cm⁻³.", "undoped_gap_eV": 0.585, "gap_change_eV": -0.224, "conduction_edge": {"shift_eV": -0.268, "weight_kept_percent": 94, "on_the_dopant_percent": 5.1}, "valence_edge": {"shift_eV": -0.044, "weight_kept_percent": 84, "on_the_dopant_percent": 0.2, "split_between": [{"shift_eV": -0.606, "weight_percent": 8}, {"shift_eV": -0.044, "weight_percent": 84}]}, "free_electrons": {"with_the_dopant": {"fermi_level_above_the_conduction_edge_eV": 2.083, "fermi_level_above_the_valence_edge_eV": 2.445, "absorption_edge's_rise_eV": 2.131, "optical_mass_in_electron_masses": 0.527, "unscreened_plasma_energy_eV": 2.29}, "undoped_in_a_uniform_background": {"gap_change_eV": -0.103, "fermi_level_above_the_conduction_edge_eV": 2.095, "absorption_edge's_rise_eV": 2.263, "optical_mass_in_electron_masses": 0.525, "unscreened_plasma_energy_eV": 2.29}, "undoped_with_rigid_bands": {"fermi_level_above_the_conduction_edge_eV": 2.061, "absorption_edge's_rise_eV": 2.332, "optical_mass_in_electron_masses": 0.524, "optical_mass_by_axis": {"across c": 0.539, "along c": 0.498}, "unscreened_plasma_energy_eV": 2.3, "states_at_the_fermi_level_per_eV_cm3": 2.7e+21}}, "band_at_the_fermi_surface": {"slope_over_the_undoped_band's": 0.99, "with_only_the_seven_nearest_put_down_to_the_array": 0.99, "with_the_array's_own_slowing": 0.97, "weight_kept_percent": 91, "on_the_dopant_percent": 4.1, "mostly_in_its_shell": "s", "on_the_replaced_atom_when_undoped_percent": 2.4}, "scattering_potential_for_electrons_eV_ang3": 63.0}, "LAK, a meta-GGA made for gaps and bonding": {"k_mesh": "6×6×6, shifted off Γ", "spin": "It was run without spin.", "outcome": "Each dopant gives 1 free electron to the host's conduction band, or 2.0×10²¹ cm⁻³.", "undoped_gap_eV": 0.349, "gap_change_eV": -0.181, "conduction_edge": {"shift_eV": -0.216, "weight_kept_percent": 95, "on_the_dopant_percent": 4.4}, "valence_edge": {"shift_eV": -0.035, "weight_kept_percent": 84, "on_the_dopant_percent": 0.2, "split_between": [{"shift_eV": -0.565, "weight_percent": 8}, {"shift_eV": -0.035, "weight_percent": 84}]}, "free_electrons": {"with_the_dopant": {"fermi_level_above_the_conduction_edge_eV": 2.027, "fermi_level_above_the_valence_edge_eV": 2.195, "absorption_edge's_rise_eV": 2.105, "optical_mass_in_electron_masses": 0.561, "unscreened_plasma_energy_eV": 2.22}, "undoped_in_a_uniform_background": {"gap_change_eV": -0.041, "fermi_level_above_the_conduction_edge_eV": 2.031, "absorption_edge's_rise_eV": 2.249, "optical_mass_in_electron_masses": 0.556, "unscreened_plasma_energy_eV": 2.23}, "undoped_with_rigid_bands": {"fermi_level_above_the_conduction_edge_eV": 2.016, "absorption_edge's_rise_eV": 2.275, "optical_mass_in_electron_masses": 0.556, "optical_mass_by_axis": {"across c": 0.568, "along c": 0.532}, "unscreened_plasma_energy_eV": 2.23, "states_at_the_fermi_level_per_eV_cm3": 2.9e+21}}, "band_at_the_fermi_surface": {"slope_over_the_undoped_band's": 0.99, "with_only_the_seven_nearest_put_down_to_the_array": 0.99, "with_the_array's_own_slowing": 0.97, "weight_kept_percent": 91, "on_the_dopant_percent": 3.7, "mostly_in_its_shell": "s", "on_the_replaced_atom_when_undoped_percent": 2.6}, "scattering_potential_for_electrons_eV_ang3": 55.0}, "agreement": "The methods agree on the number of free carriers. At the undoped lattice the gap narrows in HSE06, TASK and LAK. Against the rigid bands', the optical mass changes by no more than 8% in HSE06, r²SCAN, TASK and LAK."}, "run_times": ["PBEsol relaxation of a doped cell in VASP, 6 runs (72 atoms): 203 to 453 s each on 8 vCPUs (AMD EPYC).", "r²SCAN relaxation of a doped cell in VASP, 2 runs (72 atoms): 2,092 to 6,171 s each on 32 vCPUs (AMD EPYC).", "r²SCAN relaxation of a doped cell in VASP (32 atoms): 691 s on 16 vCPUs (AMD EPYC).", "r²SCAN bands of the doped cell in VASP (32 atoms): 957 s on 16 vCPUs (AMD EPYC).", "r²SCAN stress of the doped cell in VASP (32 atoms): 1,612 s on 16 vCPUs (Intel Xeon).", "r²SCAN stress of the undoped cell in VASP (32 atoms): 768 s on 16 vCPUs (AMD EPYC).", "r²SCAN bands of the undoped cell in VASP (32 atoms): 674 s on 16 vCPUs (AMD EPYC).", "r²SCAN bands of the undoped cell with carriers in a uniform background in VASP (32 atoms): 602 s on 16 vCPUs (AMD EPYC).", "TASK bands of the doped cell in VASP (32 atoms): 754 s on 16 vCPUs (AMD EPYC).", "TASK bands of the undoped cell in VASP (32 atoms): 733 s on 16 vCPUs (Intel Xeon).", "TASK bands of the undoped cell with carriers in a uniform background in VASP (32 atoms): 827 s on 16 vCPUs (Intel Xeon).", "LAK bands of the doped cell in VASP (32 atoms): 720 s on 16 vCPUs (AMD EPYC).", "LAK bands of the undoped cell in VASP (32 atoms): 592 s on 16 vCPUs (AMD EPYC).", "LAK bands of the undoped cell with carriers in a uniform background in VASP (32 atoms): 503 s on 16 vCPUs (AMD EPYC).", "HSE06 bands of the doped cell in VASP (32 atoms): 5,778 s on 32 vCPUs (AMD EPYC).", "HSE06 bands of the undoped cell in VASP (32 atoms): 4,806 s on 32 vCPUs (AMD EPYC).", "HSE06 bands of the undoped cell with carriers in a uniform background in VASP (32 atoms): 5,052 s on 32 vCPUs (AMD EPYC)."]}